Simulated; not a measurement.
{"formula": "Hf2TiNi4Sb4", "space_group": "I-42m", "property": "piezoelectric response", "method": {"name": "r²SCAN, from the Berry phases and stresses of strained cells, the Born charges and the vibrations at Γ, at 0 K", "program": "dft", "known_error": "In our tests of r²SCAN on three crystals like wurtzite, d₃₃ was 2 to 20% from the measured one, and a soft crystal's coefficients, or those whose electrons' and atoms' parts largely cancel, can be much further off."}, "notes": ["The coefficients are the independent ones of one domain, in Voigt's notation, with x along a and y in the plane of a and b. e is for a held strain, and d for a free crystal. Both change sign in the inverted crystal.", "The values leave out spin–orbit coupling."], "caution": "The crystal's structure or ground state is in some doubt; see the notes after the results.", "values": {"largest_longitudinal_e_C_per_m2": 0.13, "largest_longitudinal_d_pC_per_N": 1.0, "largest_shear_d_pC_per_N": 2.0, "size_of_hydrostatic_d_pC_per_N": 0.0, "largest_longitudinal_g_mV_m_per_N": 4.8, "largest_thickness_coupling_k2_percent": 0.0, "largest_shear_thickness_coupling_k2_percent": 0.1, "largest_clamped_film_e31f_C_per_m2": 0.15, "largest_harvesting_figure_GPa": 0.11, "e_C_per_m2": {"e14": -0.13, "e36": -0.08}, "d_pC_per_N": {"d14": -2.0, "d36": -1.0}, "elastic_constants_GPa": {"C11": 222, "C12": 74.5, "C13": 72.0, "C33": 224, "C44": 66.8, "C66": 72.7}}, "structure": {"cell": {"a": 5.988, "c": 11.842}, "sites": [["Hf", "4d", 0, 0.5, 0.25], ["Ti", "2a", 0, 0, 0], ["Ni", "8i", 0.2344, 0.2344, 0.1264], ["Sb", "4c", 0, 0.5, 0], ["Sb", "4e", 0, 0, 0.2637]], "relaxed_in": "r²SCAN", "starting_structure": "a calculated one from the Open Quantum Materials Database"}, "ground_state": {"method": "r²SCAN", "program": "dft", "energy_above_hull_meV_per_atom": 9, "magnetic_order": "none"}, "notes_on_the_results": {"notes": ["The longitudinal e is largest in size along (x, y, z) = (0.58, 0.58, 0.58), at −0.13 C/m². Of that, −0.05 comes from the electrons with the atoms held, and −0.08 from the atoms' shifts, to which the vibration at 213 cm⁻¹ (50% Sb and 34% Ni, by kinetic energy) gives −0.10.", "A plate's most nearly longitudinal thickness vibration has a coupling k² of under 0.1%, however the plate is cut. A shear thickness vibration's k² is up to 0.1%, with the normal along the lattice's [110]. Its motion is along (x, y, z) = (0.00, 0.00, 1.00), with an e of 0.13 C/m² in size and a stiffness at zero field of 66.8 GPa. The static permittivity along that normal is 22.7.", "In a film that its substrate holds in the plane, the transverse coefficient e₃₁,f, which is the charge on its faces for a stretch in the plane, is up to 0.15 C/m² in size, with the film's normal along (x, y, z) = (0.39, 0.82, 0.42). With that normal, e₃₁,f is +0.15 C/m² for a stretch along (x, y, z) = (−0.66, −0.07, 0.75), against +0.02 for one across that. Of the +0.15, +0.06 comes from the electrons with the atoms held, and +0.09 from the atoms' shifts, to which the vibration at 213 cm⁻¹ (50% Sb and 34% Ni, by kinetic energy) gives +0.14. The harvesting figure e₃₁,f²/ε is up to 0.11 GPa, with the normal along (x, y, z) = (0.39, 0.81, 0.43), where the film's relative permittivity is 22.6.", "In size, the largest longitudinal d is 1.0 pC/N, along (x, y, z) = (0.58, 0.58, 0.58). The largest voltage coefficient g of a plate with electrodes on its faces, which is d over the free crystal's permittivity, both along its normal, is 4.8 mV m/N, along (x, y, z) = (0.58, 0.58, 0.58). The largest shear coefficient of any cut is 2.0 pC/N in size, with the field along a, and the shear in the plane normal to the field. The crystal isn't polar, so an equal pressure on all sides gives no polarisation.", "The remaining notes are on the crystal's structure and ground state.", "Without spin–orbit coupling, a narrow gap in r²SCAN of a compound of Sb, Te, Hg or Tl can be too wide as well as too narrow."]}, "run_times": {"this_property": ["r²SCAN DFPT Γ-point phonons, permittivity and Born charges with their ground state (11 atoms, 147 k-points, further k-points of its own for the field's response): 1.7 min on 16 vCPUs (Intel Xeon).", "r²SCAN single point with Berry-phase polarisation (11 atoms, 8×8×8 k-mesh): 60 s on 4 vCPUs (Intel Xeon).", "r²SCAN single point with Berry-phase polarisation, 4 runs (11 atoms, 8×8×8 k-mesh): 13 to 61 s each on 16 vCPUs, summing to 3.2 min.", "Together these used 82 vCPU-minutes."]}}